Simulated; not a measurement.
{"formula": "Co2Fe3V(PO4)6", "space_group": "P1", "property": "magnetic ground state among collinear orders", "method": {"name": "r²SCAN+U (U = 2.3 eV on Co, 2.5 eV on Fe and 1 eV on V)", "program": "dft", "known_error": "On oxides and halides with a U in our tests, it told rightly whether a magnet has a net moment or is an antiferromagnet in 158 of 184, missed measured ordered moments by 0.3 μB on average, and gave an order to 10 of 11 that really have none. Its competing phases and elements may have used any of our builds. Put on one zero, their energies agreed within 0.13 meV per atom in nine of ten, but about one magnetic run in fifty ended in another state."}, "notes": ["The moments are spins alone, and a site's is that within a sphere whose radius is about 0.4 of its atom's shortest bond.", "A label such as Co2 counts that element's sites, in the structure's order.", "In our tests on oxides, the gap in r²SCAN with a U missed measured ones by 0.5 eV on average, and was about as often too wide as too narrow.", "With a U, an order of the d orbitals can distort a crystal far more than it really does."], "caution": "Some of these results are doubtful; see the notes after them.", "values": {"magnetic_order": "ferrimagnetic", "kind_of_order_is_decided_in_this_method": false, "net_moment_μB_per_formula_unit": 1.0, "magnetisation_T": 0.027, "site_moments_μB": {"Co2": 2.69, "Co1": 2.67, "Fe2": 3.99, "Fe3": -4.01, "Fe1": -4.01, "O4": -0.03, "O21": -0.08, "O2": -0.09, "O17": -0.09, "O18": 0.08, "O22": 0.08, "O14": 0.08, "O10": -0.07, "O6": -0.07, "O1": -0.07, "O3": -0.03, "O8": -0.03, "O23": -0.04, "O20": 0.06, "O15": 0.06, "O11": 0.06}, "list_of_orders": [{"order": "the ground state's order (spins opposed in all of the Co–Fe pairs at 2.88 Å, none at 2.95 Å, all at 2.98 Å, all of the Fe–Fe pairs at 4.33 Å and 2/3 of the Co–Fe pairs at 4.95 Å)", "energy_meV_per_magnetic_atom": -10.1}, {"order": "spins opposed in all of the Co–Fe pairs at 2.88 Å, all at 2.95 Å, all at 2.98 Å, all of the Fe–Fe pairs at 4.33 Å and none of the Co–Fe pairs at 4.95 Å", "energy_meV_per_magnetic_atom": -9.9}, {"order": "spins opposed in none of the Co–Fe pairs at 2.88 Å, none at 2.95 Å, none at 2.98 Å, all of the Fe–Fe pairs at 4.33 Å and 1/3 of the Co–Fe pairs at 4.95 Å", "energy_meV_per_magnetic_atom": -9.6}, {"order": "Co opposed to Fe (spins opposed in all of the Co–Fe pairs at 2.88 Å, all at 2.95 Å, all at 2.98 Å, none of the Fe–Fe pairs at 4.33 Å and all of the Co–Fe pairs at 4.95 Å)", "energy_meV_per_magnetic_atom": -2.3}, {"order": "parallel spins", "energy_meV_per_magnetic_atom": 0}]}, "structure": {"cell": {"a": 8.4, "b": 8.422, "c": 8.424, "alpha": 60.92, "beta": 60.97, "gamma": 60.97}, "sites": [["Co", "1a", 0, 0, 0], ["Co", "1a", 0.4994, 0.498, 0.498], ["Fe", "1a", 0.1409, 0.1416, 0.1409], ["Fe", "1a", 0.6425, 0.6435, 0.6426], ["Fe", "1a", 0.8548, 0.854, 0.8539], ["V", "1a", 0.3534, 0.3527, 0.3513], ["P", "1a", 0.0447, 0.7446, 0.4532], ["P", "1a", 0.2453, 0.5434, 0.9519], ["P", "1a", 0.4541, 0.0453, 0.744], ["P", "1a", 0.543, 0.9525, 0.2454], ["P", "1a", 0.7447, 0.4542, 0.0442], ["P", "1a", 0.9531, 0.2451, 0.5432], ["O", "1a", 0.0013, 0.1715, 0.3899], ["O", "1a", 0.0138, 0.7998, 0.6152], ["O", "1a", 0.0576, 0.9061, 0.2575], ["O", "1a", 0.0899, 0.7393, 0.9503], ["O", "1a", 0.1227, 0.3189, 0.4837], ["O", "1a", 0.1718, 0.3902, 0.9988], ["O", "1a", 0.247, 0.5819, 0.428], ["O", "1a", 0.257, 0.0599, 0.9038], ["O", "1a", 0.3178, 0.4832, 0.1225], ["O", "1a", 0.3906, 0.0002, 0.1701], ["O", "1a", 0.4085, 0.5544, 0.7596], ["O", "1a", 0.4309, 0.2464, 0.5797], ["O", "1a", 0.4826, 0.1227, 0.3181], ["O", "1a", 0.4986, 0.8915, 0.6711], ["O", "1a", 0.5522, 0.76, 0.4087], ["O", "1a", 0.5804, 0.4286, 0.2453], ["O", "1a", 0.6153, 0.015, 0.8006], ["O", "1a", 0.6721, 0.4984, 0.8901], ["O", "1a", 0.7404, 0.9498, 0.0914], ["O", "1a", 0.7593, 0.4073, 0.5542], ["O", "1a", 0.7991, 0.6158, 0.0157], ["O", "1a", 0.8913, 0.6712, 0.4966], ["O", "1a", 0.9052, 0.2583, 0.0586], ["O", "1a", 0.9517, 0.0897, 0.7394]], "relaxed_in": "r²SCAN+U (U = 2.3 eV on Co, 2.5 eV on Fe and 1 eV on V)", "starting_structure": "a calculated one from the Materials Project"}, "ground_state": {"method": "r²SCAN+U", "program": "dft", "energy_above_hull_meV_per_atom": 28}, "notes_on_the_results": {"notes": ["By their coarse meshes of k-points, the list's energies can be several meV off.", "The crystal's structure is within 0.1 Å of space group R3.", "The crystal's relaxation began in space group R3 with 36 atoms in the primitive cell, and didn't keep that symmetry.", "The magnetic order is undecided, since the lowest states are too close to rank with confidence. One of them has a net moment of 5.0 μB per formula unit, and the values are for another. Spins are opposed in all of the Co1–Fe1 pairs at 2.89 Å and in none of the Co2–Fe2 pairs at 2.95 Å.", "This is the lowest state found from 42 collinear starts. The list's distances and energies, per Co or Fe atom, are from rougher runs with fewer k-points, on the structure relaxed from parallel spins. With the two compared states relaxed and with the full k-points, this state lies 10.2 meV per Co or Fe atom below parallel spins. The list leaves out further states, from −9.1 up.", "The electrons with a U may settle in several states, and this is the lowest that a search found in this cell. The orbitals with a U have less symmetry than the starting structure, and the atoms were free to follow. A run that starts from free atoms' orbitals, with high parallel spins, ends instead in a metal. That lies 55 meV per atom above the lowest state that a search of the orbitals finds, with both on a starting guess that a learned potential had relaxed and DFT hadn't."]}}